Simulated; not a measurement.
{"formula": "Cu2HgSiTe3S", "space_group": "Cm", "property": "point defect", "of": {"defect": "Si vacancy"}, "method": {"name": "r²SCAN+rVV10 supercell at one k-point, searched from several starting structures in PBEsol, corrected for its size, and set against HSE06's band edges", "program": "VASP 6.6.1, with our DFT code for the band edges and the permittivity, and pydefect 0.10.1 for the correction"}, "notes": ["The remaining notes are on the crystal's structure and ground state.", "r²SCAN+rVV10 puts Cu's and Ag's filled d levels too high, so such a compound's gap is typically 0.6 to 1.1 eV too narrow, and can close."], "caution": "Some of these results are doubtful; see the notes after them.", "values": {"host_band_gap_eV": 0.79, "stable_charges": null, "transition_levels": [{"charges": "+2/0", "above_valence_band_eV": 0.04, "below_conduction_band_eV": 0.75}, {"charges": "0/-2", "above_valence_band_eV": null, "below_conduction_band_eV": null}, {"charges": "-2/-3", "above_valence_band_eV": null, "below_conduction_band_eV": null}], "formation_energy_with_fermi_level_at_valence_band_top_eV": {"+2": 1.84, "+1": 2.25, "0": 1.91, "-1": 2.58, "-2": null, "-3": 3.58, "-4": 4.92}, "formation_energy_with_fermi_level_in_mid_gap_eV": null, "growth_for_these_energies": {"favours_the_defect": "most", "chemical_potentials_from_elements_at_0_K_eV": {"Si": -0.26}, "in_equilibrium_with": ["the phases into which the crystal would decompose, in its place", "solid Cu₄Si from our own calculations", "solid SiS₂ from the Materials Project", "solid Cu₅Si₂S₇ (structure by analogy)"]}, "unpaired_electrons": {"+2": 0, "0": 0, "-2": 0, "-3": 1}, "capture_of_a_carrier": {"charge_before": 1, "captures": "hole", "zero_phonon_line_eV": 0.42, "relaxation_energy_eV": 0.15, "mean_phonon_energy_meV": 18, "huang_rhys_factor": 8.2, "classical_barrier_to_nonradiative_capture_eV": 0.12, "emission_peak_if_radiative_eV": 0.27, "emission_width_at_300_K_eV": 0.21}}, "structure": {"cell": {"a": 8.411, "b": 8.466, "c": 7.002, "beta": 125.91}, "sites": [["Cu", "4b", 0, 0.2233, 0], ["Hg", "2a", 0.5018, 0, 0.4775], ["Si", "2a", 0.0093, 0, 0.455], ["Te", "2a", 0.6353, 0, 0.1895], ["Te", "4b", 0.1296, 0.2261, 0.7465], ["S", "2a", 0.0992, 0, 0.2227]], "relaxed_in": "r²SCAN+rVV10", "starting_structure": "a calculated one from the Open Quantum Materials Database"}, "ground_state": {"method": "r²SCAN+rVV10", "program": "our DFT code", "energy_above_hull_meV_per_atom": 45, "magnetic_order": "none"}, "notes_on_the_results": {"notes": ["Charges from +2 to −4 were calculated, in a supercell of 48 atoms whose images lie 11.0 Å apart. There, at one mean-value k-point, away from Γ, VASP relaxed 34 defect structures with PBEsol, and then, with r²SCAN+rVV10, the best at each charge that the defect held. A relaxation stops, often at its first step in the second functional, once it is predicted to gain under 4 meV more in the first or 8 meV in the second, and that gain is counted. One that runs out of steps may have up to 50 meV left. The size correction (after Kumagai and Oba) uses a static permittivity of 12.1 to 16.6 by axis, from our DFT code's perturbation theory with r²SCAN. That functional gives this crystal a direct gap of only 0.38 eV, so the permittivity is a rough one, from a coarse k-mesh that avoids the points of high symmetry.", "Aligned by the mean electrostatic potential, HSE06's valence-band top lies 0.44 eV below r²SCAN+rVV10's, and its conduction-band bottom 0.13 eV above r²SCAN+rVV10's, whose gap is 0.22 eV with the supercell's settings. These values leave out spin–orbit coupling, which narrows the ground state's gap by 0.06 eV. Unless it is said below, a deep level stays put while those edges move, so its depth changes by that edge's shift.", "The level (+2/0) takes more than one electron at once (negative U), and there the charge +1 lies 0.38 eV higher.", "At a charge of −3, with one unpaired electron and 36% of the atoms' spin on two Te, its nearest S (at first 2.16 Å away) moves by under 0.05 Å on average, and its 3 nearest Te (at first 2.54 Å away) move about 0.2 Å inwards. At a charge of 0, one Te atom nearby moves 2.5 Å, into the empty site, and then has 1 S at 2.50 Å and 2 Te at 2.91 Å. At a charge of +2, one Te atom nearby moves 2.3 Å, into the empty site, and then has 1 S at 2.47 Å and 2 Te at 2.84 Å.", "At a charge of −2 it or the atoms near it can rearrange, but the best such structure that was found misses being stable by 0.41 eV where it comes nearest: one Te atom nearby moves 3.1 Å, into the empty site, and then has 1 S at 2.67 Å and 2 Te at 2.87 Å.", "These energies put the crystal 45 meV per atom above its competing phases of other formulas, so it is taken as level with them, which narrows the chemical potentials' range or fixes them.", "At a charge of +1 the defect can capture a hole from the valence-band top, which frees 0.42 eV. The atoms then move, by 4.8 amu^½ Å in mass-weighted distance, and give 0.15 eV to phonons, so the emission peaks at 0.27 eV. By the forces that set off that motion, the phonons' mean energy is 18 meV, and so the Huang–Rhys factor is 8.2. That makes the band 0.12 eV wide at half its height in the cold, and 0.21 eV at 300 K. The two states' parabolas cross 0.12 eV up, which is the classical barrier to capture without light. Any error in HSE06's gap passes into these energies. This capture is at the level (+2/+1), 0.42 eV above the valence-band top and 0.37 eV below the conduction-band bottom. That isn't among the levels above, since the state at a charge of +1 misses being stable by 0.38 eV where it comes nearest. In that state, with one unpaired electron and 58% of the atoms' spin on one S and two Te, one Te atom nearby moves 2.5 Å, into the empty site, and then has 1 S at 2.60 Å and 2 Te at 2.88 Å. Stiff modes rule the phonons' mean energy, so the Huang–Rhys factor is a lower bound. In our tests in GaN, this method's emission peaks were 0.15 to 0.9 eV too low.", "At a charge of −2 or above, the vacancy's holes can bond the anions around it in many ways. So further starting structures brought those anions together, or moved one towards the empty site. The most promising new structures, if any, were also relaxed in r²SCAN+rVV10, and count where it finds them clearly lower. A still lower one isn't ruled out. That near the valence-band top, and at so high a charge, (+2/0) may not lie in the gap at all, given the error of the correction for the cell's size.", "The closed shell at a charge of −2 came out unstable beside a stable open one, from whose structure it wasn't started. So a lower form or spin of it may have been missed, and its energy and levels aren't settled. That charge may be the lowest in mid-gap, so the energy there isn't settled. The closed shell at a charge of −4 didn't come out stable, but may be, since in r²SCAN the size correction and the valence-band top's move to HSE06's come to over two thirds of its level's height.", "These numbers aren't settled, and are only for information. The charges that came out stable are +2, 0 and −3. With the Fermi level at the valence-band top, the formation energy came out at 3.43 eV at a charge of −2. Counted from the valence-band top, the runs put the level (0/−3) at 0.56 eV. In mid-gap the formation energy came out at 1.91 eV.", "The size correction reaches 2.6 eV, so the energy at a charge of −3 and −4 is less sure. The level (+2/0) lies inside r²SCAN's own valence band, and would leave the gap if it moved with that edge to HSE06's. At a charge of 0 and +2 it has in effect become Te on Si's site beside a vacancy of Te. No barrier to that change was calculated, so a plain vacancy may persist, with other levels. Only the nearest neighbours are listed, so longer bonds may be left out."], "on_the_method": {"known_error": "This sort of defect wasn't checked systematically, but donors' levels deeper than 0.1 eV were 0.4 eV from measured ones on average, and anion vacancies' 0.6 eV; formation energies were 0.5 eV off for Schottky and Frenkel pairs, nearly all in halides, and a like calculation of neutral oxygen vacancies was 0.8 eV off."}}, "run_times": {"this_property": ["Our DFT code, r²SCAN single point, 2 runs (8 atoms): 10 s (48 k-points) and 29 s (200 k-points) on 4 vCPUs (AMD EPYC).", "Our DFT code, r²SCAN single point with band energies (8 atoms, 120 k-points, bands at 172 k-points): 16 s on 16 vCPUs (AMD EPYC).", "Our DFT code, r²SCAN single point with band energies (8 atoms, 120 k-points, bands at 10 k-points): 18 s on 4 vCPUs (AMD EPYC).", "Our DFT code, HSE06 single point with band energies, 2 runs (8 atoms, 75 k-points): 2.0 min (bands at 2 k-points) and 2.6 min (bands at 5 k-points) on 16 vCPUs (AMD EPYC).", "Our DFT code, HSE06 single point (8 atoms, 75 k-points): 38 s on 16 vCPUs (AMD EPYC).", "Our DFT code, r²SCAN single point with band energies (8 atoms, 100 k-points, bands at 4 k-points): 21 s on 4 vCPUs (Intel Xeon Platinum 8488C).", "Our DFT code, r²SCAN DFPT permittivity and Born charges with their ground state (8 atoms, 45 k-points): 9.5 min on 4 vCPUs (Intel Xeon 6975P-C).", "Our DFT code, r²SCAN DFPT Γ-point phonons with their ground state (8 atoms, 45 k-points): 36 min on 4 vCPUs (AMD EPYC 9R45).", "pydefect, finite-size charge corrections, 32 runs: 1 to 3 s each on 4 vCPUs, summing to 75 s.", "Its runs, timed or not, include those on the perfect crystal, and any on an element, but not those behind its hull of competing phases."]}}